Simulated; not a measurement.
{"material": "amorphous Si₇₂B₁₄Mg₁₄ oxide", "family": "silicate glasses and oxynitrides", "design": {"base": "Si", "second": "B", "second_percent": 14, "third": "Mg", "third_percent": 14, "fourth": null, "fourth_percent": 0, "nitrogen": 0}, "nominal_atomic_percent": {"B": 5.02, "Mg": 5.02, "O": 64.16, "Si": 25.81}, "method": "One cell of this glass, which learned potentials quenched from the melt and DFT then relaxed. One cell's values scatter about the glass's. Springs kept the hot anions from pairing. So fast a quench leaves more disorder than a real glass has, and the composition may really crystallise or unmix. VASP then calculated the cells in r²SCAN+rVV10 at one k-point, without spin. A cell counts as relaxed if no force is over 0.15 eV/Å. A learned potential proposes how the ions follow a strain or a field, and directions in which it slides are pinned. That can leave one cell's modulus a fifth too high. The moduli are Voigt's averages, an upper bound. Neighbours are counted within 1.32 times the cation's usual distance to its three nearest anions, and their means are over the cations. The mean bond length averages each kind of bond's median. The formation energy is from the elements' crystals and molecules, whose runs had their own cutoff and k-meshes, with no correction. The electrons' responses are plain r²SCAN's. The spectrum is of independent electrons on a finer mesh, with the empty bands raised by HSE06's shift. Tauc's line is fitted where α is 30,000 to 200,000 per cm, and no gap is given where it ends well below the cells' lowest transitions. The index is at 633 nm, from ε∞ in a finite field, with that spectrum's dispersion.", "check_against_measurements": {"summary": "Against measurements on dense films and bulk glasses of oxides and oxynitrides, this method's mean error, and its root-mean-square error in a change, were: density 1% low and 5% (45 cases); Young's modulus 18% low and 21% (29 cases); index 1% high and 3% (34 cases); dielectric constant κ 3% low and 37% (76 cases); Tauc gap 13% low and 23% (31 cases, and 1 with no value). Over amorphous materials of all sorts, they were 1% high and 2% for 50 bond lengths, and 1% high and 13% for 53 coordination numbers. No formation energy or thermal conductivity was compared.", "properties": {"density": {"bar": "met", "least_change_taken_as_resolved": "12%"}, "Young's modulus": {"bar": "missed, with an error in a change of 21% (23% among films), against a bar of 11% and 64% for predicting no change", "least_change_taken_as_resolved": "26%"}, "refractive index": {"bar": "missed, with an error in a change of 4.1% among films, against a bar of 3.5% and 19% for predicting no change", "least_change_taken_as_resolved": "7%"}, "dielectric constant κ": {"bar": "missed, with an error in a change of 37% (45% among films), against a bar of 15% and 90% for predicting no change", "least_change_taken_as_resolved": "57%"}, "Tauc gap": {"bar": "missed, with an error in a change of 23%, against a bar of 9% and 39% for predicting no change", "least_change_taken_as_resolved": "26%"}, "mean bond length": {"bar": "missed, with an error in a change of 2.7% among films, against a bar of 2% and 22% for predicting no change", "least_change_taken_as_resolved": "4%"}, "mean coordination number": {"bar": "missed, with an error in a change of 13% (15% among films), against a bar of 10% and 69% for predicting no change", "least_change_taken_as_resolved": "17%"}}}, "atoms_in_the_cell": {"B": 4, "Mg": 5, "O": 63, "Si": 26}, "density_g_per_cm3": 2.298, "youngs_modulus_gpa": 67.142, "mean_coordination": 3.914, "mean_bond_length_angstrom": 1.651, "formation_energy_ev_per_atom": -2.93, "bulk_modulus_gpa": 40.476, "shear_modulus_gpa": 27.438, "failures": [], "structure_from_the_learned_potential": {"cubic_cell_side_angstrom": 11.127, "positions_angstrom": {"B": [[5.187, 4.652, 5.208], [1.292, 4.068, 8.407], [8.056, 8.955, 2.495], [8.126, 0.658, 4.799]], "Mg": [[6.982, 0.135, 9.461], [0.288, 1.14, 7.291], [9.365, 1.771, 9.186], [3.584, 0.357, 6.358], [6.666, 5.312, 0.141]], "O": [[5.999, 3.648, 10.794], [10.223, 0.536, 1.172], [5.447, 3.496, 8.206], [8.604, 10.644, 5.389], [7.185, 9.285, 3.495], [4.37, 1.763, 5.44], [8.76, 5.535, 4.142], [10.989, 2.459, 2.851], [0.517, 7.819, 7.656], [3.06, 2.792, 2.952], [0.19, 1.329, 9.245], [5.083, 6.068, 8.826], [6.123, 3.683, 4.972], [5.565, 1.974, 3.072], [8.565, 7.663, 2.42], [5.256, 1.252, 9.701], [3.602, 8.84, 1.789], [5.335, 5.393, 6.352], [0.893, 7.468, 1.605], [7.887, 5.205, 1.812], [10.41, 9.163, 0.207], [6.434, 8.46, 5.979], [7.158, 10.46, 7.635], [8.371, 9.917, 1.613], [1.768, 4.004, 4.873], [7.472, 5.157, 8.199], [1.648, 0.087, 6.202], [1.839, 9.283, 11.073], [8.673, 10.983, 10.312], [4.092, 1.673, 0.892], [10.595, 5.3, 1.521], [0.106, 6.366, 3.858], [10.573, 4.747, 5.85], [9.488, 0.736, 7.486], [7.474, 2.023, 9.188], [6.913, 1.122, 5.145], [4.265, 10.385, 10.911], [11.006, 2.189, 5.457], [8.95, 1.357, 3.961], [6.321, 7.112, 10.944], [1.129, 3.203, 7.308], [3.744, 0.11, 2.94], [4.131, 4.868, 4.323], [8.642, 5.143, 10.61], [2.031, 5.207, 2.574], [6.488, 6.819, 3.764], [9.749, 3.636, 8.73], [9.478, 3.066, 0.813], [4.578, 10.105, 7.067], [0.928, 2.269, 0.509], [1.176, 5.4, 8.218], [9.706, 7.191, 5.871], [5.943, 8.533, 8.688], [1.69, 3.542, 9.575], [0.58, 7.11, 10.209], [0.123, 9.183, 5.489], [3.913, 7.882, 10.344], [0.245, 0.104, 3.949], [2.255, 9.543, 4.099], [2.651, 1.113, 9.905], [4.715, 8.91, 4.092], [9.442, 9.225, 7.441], [9.811, 6.269, 8.601]], "Si": [[5.359, 7.404, 9.726], [10.092, 5.972, 4.924], [5.924, 9.342, 7.277], [10.681, 2.064, 1.31], [0.25, 6.63, 8.715], [5.865, 5.032, 7.86], [0.574, 3.624, 5.828], [7.879, 6.324, 3.057], [4.025, 0.83, 10.671], [1.333, 2.033, 10.088], [8.923, 4.951, 8.938], [10.556, 1.476, 4.048], [9.417, 10.422, 0.473], [2.797, 4.224, 3.649], [3.42, 9.058, 0.188], [9.242, 4.667, 0.924], [5.718, 2.128, 4.699], [0.657, 6.068, 2.368], [10.517, 8.352, 6.632], [6.192, 8.343, 4.374], [0.61, 8.265, 0.212], [4.103, 1.636, 2.494], [1.12, 10.304, 4.956], [3.591, 9.643, 3.193], [8.687, 10.582, 7.01], [6.087, 2.735, 9.517]]}}, "structure_relaxed_by_dft": {"cubic_cell_side_angstrom": 11.12, "positions_angstrom": {"B": [[5.182, 4.656, 5.199], [1.304, 4.065, 8.405], [8.051, 8.947, 2.496], [8.114, 0.653, 4.805]], "Mg": [[6.977, 0.144, 9.452], [0.293, 1.137, 7.29], [9.357, 1.767, 9.171], [3.577, 0.381, 6.39], [6.668, 5.315, 0.139]], "O": [[6.009, 3.652, 10.763], [10.216, 0.534, 1.184], [5.434, 3.496, 8.18], [8.591, 10.625, 5.391], [7.18, 9.276, 3.499], [4.354, 1.775, 5.443], [8.749, 5.522, 4.141], [10.978, 2.469, 2.854], [0.525, 7.814, 7.642], [3.049, 2.786, 2.952], [0.189, 1.325, 9.244], [5.09, 6.059, 8.833], [6.119, 3.683, 4.966], [5.558, 1.961, 3.077], [8.559, 7.65, 2.426], [5.256, 1.256, 9.69], [3.598, 8.832, 1.786], [5.338, 5.405, 6.343], [0.885, 7.476, 1.606], [7.879, 5.194, 1.81], [10.403, 9.169, 0.195], [6.436, 8.453, 5.981], [7.16, 10.447, 7.64], [8.357, 9.905, 1.604], [1.757, 3.993, 4.861], [7.473, 5.149, 8.192], [1.654, 0.095, 6.196], [1.841, 9.289, 11.06], [8.666, 10.998, 10.304], [4.092, 1.667, 0.894], [10.589, 5.299, 1.518], [0.099, 6.359, 3.857], [10.565, 4.743, 5.857], [9.492, 0.729, 7.476], [7.469, 2.022, 9.14], [6.901, 1.118, 5.157], [4.274, 10.378, 10.904], [10.992, 2.182, 5.459], [8.941, 1.35, 3.964], [6.336, 7.12, 10.939], [1.139, 3.199, 7.304], [3.723, 0.106, 2.943], [4.124, 4.871, 4.315], [8.639, 5.142, 10.6], [2.032, 5.212, 2.565], [6.476, 6.809, 3.765], [9.757, 3.631, 8.731], [9.471, 3.064, 0.81], [4.586, 10.114, 7.064], [0.932, 2.259, 0.516], [1.185, 5.397, 8.22], [9.695, 7.19, 5.865], [5.938, 8.523, 8.682], [1.699, 3.533, 9.573], [0.588, 7.111, 10.203], [0.107, 9.199, 5.494], [3.916, 7.872, 10.342], [0.254, 0.109, 3.937], [2.245, 9.522, 4.098], [2.655, 1.106, 9.897], [4.71, 8.904, 4.09], [9.432, 9.209, 7.451], [9.811, 6.266, 8.594]], "Si": [[5.362, 7.401, 9.725], [10.08, 5.964, 4.926], [5.925, 9.337, 7.276], [10.673, 2.063, 1.313], [0.259, 6.63, 8.709], [5.863, 5.033, 7.848], [0.572, 3.617, 5.827], [7.867, 6.313, 3.057], [4.03, 0.829, 10.663], [1.336, 2.027, 10.087], [8.924, 4.948, 8.931], [10.547, 1.475, 4.045], [9.404, 10.421, 0.473], [2.791, 4.224, 3.642], [3.422, 9.053, 0.186], [9.235, 4.667, 0.922], [5.711, 2.125, 4.705], [0.656, 6.072, 2.366], [10.509, 8.349, 6.631], [6.184, 8.336, 4.377], [0.609, 8.271, 0.208], [4.093, 1.629, 2.499], [1.121, 10.301, 4.952], [3.582, 9.63, 3.194], [8.686, 10.567, 7.01], [6.086, 2.736, 9.486]]}}, "run_times": ["melt and quench on the learned potential PET-MAD-S 1.6 (with VASP's single points, to correct its pressure), 6 runs (98 to 103 atoms): 4,143 to 5,818 s each on 4 vCPUs (AMD EPYC).", "r²SCAN+rVV10 relaxation in VASP, 6 runs (98 to 103 atoms): 178 to 728 s each on 16 vCPUs (AMD EPYC, Intel Xeon).", "r²SCAN response to a field in VASP, 4 runs (98 to 103 atoms): 696 to 1,088 s each on 16 vCPUs (AMD EPYC, Intel Xeon).", "r²SCAN+rVV10 force constants in VASP, 4 runs (98 to 103 atoms): 374 to 666 s each on 16 vCPUs (Intel Xeon).", "r²SCAN+rVV10 elastic constants in VASP, 6 runs (98 to 103 atoms): 578 to 1,469 s each on 16 vCPUs (AMD EPYC, Intel Xeon).", "HSE06 levels in VASP, 4 runs (98 to 103 atoms): 99 to 149 s each on 16 vCPUs (AMD EPYC).", "r²SCAN optical spectrum in VASP, 4 runs (98 to 103 atoms): 390 to 648 s each on 16 vCPUs (AMD EPYC, Intel Xeon).", "r²SCAN response to a field in VASP (again, by damped steps, as the Born charges had missed their sum rule) (98 atoms): 1,240 s on 16 vCPUs (AMD EPYC)."]}